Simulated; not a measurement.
{"formula": "YRhIr2Ga4", "space_group": "R-3m", "property": "relaxed structure and formation energy", "method": {"name": "r²SCAN", "program": "our DFT code", "known_error": "On alloys and other crystals with few anions or none in our tests, it missed measured formation enthalpies by 0.05 eV per atom and volumes by 1.5% on average. Its competing phases and elements may have used any of our builds. Put on one zero, their energies agreed within 0.13 meV per atom in nine of ten, but about one magnetic run in fifty ended in another state."}, "notes": ["A learned potential took the relaxation's first steps, and DFT finished it. No distortion of lower symmetry was looked for, except any that an order of spins or orbitals brings, so the crystal may be unstable against one.", "The values with spin–orbit coupling rest on a further run, with no atom moved. All the others leave it out. In our tests on six compounds, our DFT code and VASP differed by 0.01 eV per atom on average in the coupling's effect on the formation energy.", "The hull is built from a list of measured and predicted phases of these elements, in the same method. Most of those were relaxed by a learned potential and then loosely by DFT, which in a few left the potential's cell as it was.", "In our tests the cohesive energies of 22 transition metals missed by 0.4 eV per atom on average, and a compound carries its elements' errors in proportion.", "The states at the Fermi level are averaged over about 0.1 eV.", "A label such as Ga1 counts that element's sites, in the structure's order.", "The formation energy is relative to hcp Y (ferromagnetic in r²SCAN, unlike the real metal; the moments lower that metal by about 40 meV per Y atom), fcc Rh, fcc Ir and α-Ga.", "Our list of phases has no other structure of this formula, so none was compared."], "structure": {"cell": {"a": 4.208, "c": 25.529}, "sites": [["Y", "3a", 0, 0, 0], ["Rh", "3b", 0, 0, 0.5], ["Ir", "6c", 0, 0, 0.2366], ["Ga", "6c", 0, 0, 0.1317], ["Ga", "6c", 0, 0, 0.3997]], "relaxed_in": "r²SCAN", "before_relaxation": {"source": "a calculated one from the Alexandria database", "space_group": "R-3m", "cell": {"a": 4.252, "c": 25.58}, "sites": [["Y", "3a", 0, 0, 0], ["Rh", "3b", 0, 0, 0.5], ["Ir", "6c", 0, 0, 0.2375], ["Ga", "6c", 0, 0, 0.1312], ["Ga", "6c", 0, 0, 0.3983]]}}, "values": {"formation_energy_eV_per_atom": -0.684, "energy_above_hull_meV_per_atom": 84, "cohesive_energy_eV_per_atom": 5.08, "band_gap_eV": 0.0, "states_at_fermi_level_per_eV_per_atom": 0.34, "unenhanced_sommerfeld_coefficient_mJ_per_K2_per_mol_of_atoms": 0.8, "density_g_per_cm3": 10.88, "volume_Å3_per_atom": 16.31, "magnetic_order": "none", "formation_energy_with_spin_orbit_eV_per_atom": -0.674, "band_gap_with_spin_orbit_eV": 0.0, "states_at_fermi_level_with_spin_orbit_per_eV_per_atom": 0.36, "dimensions_of_bonding": 3, "is_polar": false, "nearest_neighbours_Å": {"Ir–Ga": 2.55, "Rh–Ga": 2.56, "Y–Ga": 2.96}, "neighbours": {"Y": "8 Ga (6 at 2.96 and 2 at 3.36 Å)", "Rh": "8 Ga (2 at 2.56 and 6 at 2.59 Å) and 6 Ir at 3.01 Å", "Ir": "7 Ga (3 at 2.55, 3 at 2.59 and 1 at 2.68 Å) and 3 Rh at 3.01 Å", "Ga1": "4 Ir (3 at 2.59 and 1 at 2.68 Å), 3 Rh at 2.59 Å, 6 Ga (3 at 2.95 and 3 at 3.02 Å) and 1 Y at 3.36 Å", "Ga2": "3 Ir at 2.55 Å, 1 Rh at 2.56 Å, 3 Ga at 2.95 Å and 3 Y at 2.96 Å"}, "shortest_distances_of_other_pairs_Å": {"Y–Ir": 3.46}, "lowest_mixture_of_other_formulas": [{"formula": "Y2Ir3Ga5", "space_group": "Ibam", "share_of_atoms": 0.542, "formation_energy_eV_per_atom": -0.843, "structure_is_from": "Alexandria"}, {"formula": "RhGa", "space_group": "Pm-3m", "share_of_atoms": 0.25, "formation_energy_eV_per_atom": -0.727, "structure_is_from": "the Materials Project"}, {"formula": "Ir3Ga5", "space_group": "P-4n2", "share_of_atoms": 0.133, "formation_energy_eV_per_atom": -0.517, "structure_is_from": "the Materials Project"}, {"formula": "Y4Ir9Ga5", "space_group": "R-3m", "share_of_atoms": 0.075, "formation_energy_eV_per_atom": -0.817, "structure_is_from": "our own calculations"}], "energy_above_that_mixture_meV_per_atom": 84}, "notes_on_the_results": {"notes": ["No lower state came from starting with parallel or opposed spins."]}, "run_times": {"relaxation_and_ground_state": ["The learned potential PET-MAD, first guess at the structure, which DFT may not use (8 atoms): 16 s on 4 vCPUs (AMD EPYC).", "Our DFT code, r²SCAN single point, 7 runs (8 atoms): from 13 s (338 k-points, light settings) to 23 s (338 k-points, spin-polarised, light settings) on 4 vCPUs (Intel Xeon), summing to 1.9 min.", "Our DFT code, r²SCAN single point, 3 runs (16 atoms, spin-polarised, light settings): from 16 s (169 k-points) to 28 s (196 k-points) on 16 vCPUs (Intel Xeon), summing to 66 s.", "Our DFT code, r²SCAN relaxation (8 atoms, 392 k-points, 5 steps): 11 s on 16 vCPUs (Intel Xeon).", "Our DFT code, r²SCAN single point with band energies (8 atoms, 392 k-points, bands at 208 k-points): 8 s on 16 vCPUs (Intel Xeon).", "Our DFT code, r²SCAN single point with density of states (8 atoms, 196 k-points, 1,568-point k-mesh for the density of states): 21 s on 4 vCPUs (Intel Xeon).", "Our DFT code, r²SCAN+SOC single point with density of states (8 atoms, 196 k-points, 1,568-point k-mesh for the density of states): 16 s on 16 vCPUs (AMD EPYC).", "Together these used 37 vCPU-minutes."]}}